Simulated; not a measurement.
{"formula": "LaScF6", "space_group": "Fm-3m", "property": "surface energy and band edges", "of": {"face": "(1 1 0)", "termination": "2 F, with LaScF2 at 1.65 Å beneath it as cut"}, "method": {"name": "r²SCAN on a slab, with HSE06 for the band edges that are marked so", "program": "dft", "known_error": "In our tests on ten faces, ionisation energies were on average 0.4 eV off in HSE06 and 0.8 in r²SCAN, and up to 1.1 and 1.7 too low (MgO), and seven faces' affinities 0.3 and 0.4 eV off on average, and up to 0.9 and 1.2; the surface energy is untested."}, "notes": ["The band edges are the crystal's own, and leave out the face's states in the gap.", "The cut isn't flat, but goes round some atoms.", "The cut breaks 7.5 Sc–F (2.02 Å) bonds per nm², for the two new faces together.", "The slab is bare and stoichiometric. A learned potential (PET-OMat) chose its cut and starting positions, from which r²SCAN relaxed it, with its middle held. A reconstruction may have been missed.", "The remaining notes are on the crystal's structure and ground state.", "The gap of a halide in r²SCAN is typically 25 to 35% too narrow, by our tests."], "caution": "Some of these results are doubtful; see the notes after them.", "values": {"surface_energy_J_per_m2": 1.06, "ionisation_energy_eV": 11.16, "electron_affinity_eV": 3.58, "ionisation_energy_hse06_eV": 12.37, "electron_affinity_hse06_eV": 3.08, "gap_at_face_eV": 4.17, "filled_surface_states_above_valence_top_eV": 2.69, "empty_surface_states_below_conduction_bottom_eV": 0.72, "tensile_surface_stress_averaged_over_directions_N_per_m": 0.1, "outer_atoms_move_out_from_slab_middle_A": {"F": -0.04}}, "structure": {"cell": {"a": 8.708}, "sites": [["La", "4a", 0, 0, 0], ["Sc", "4b", 0.5, 0.5, 0.5], ["F", "24e", 0.2682, 0, 0]], "relaxed_in": "r²SCAN", "starting_structure": "a calculated one from the Alexandria database", "slab": {"atoms": 48, "thickness_A": 18.5, "surface_cell": {"a": 6.16, "b": 8.71, "gamma": 90.0}}}, "ground_state": {"method": "r²SCAN", "program": "dft", "energy_above_hull_meV_per_atom": 98, "magnetic_order": "none"}, "notes_on_the_results": {"notes": ["The gap is wider than any in our tests, so the band edges may be off by more than in those.", "The surface stress isn't converged with thickness: a thinner slab gives 0.4 N/m.", "Another cut of this face gives 0.98 J/m²."]}, "run_times": {"this_property": ["The learned potential PET-OMat, first guess at the structure, which DFT may not use (8 atoms): 10 s on 4 vCPUs (AMD EPYC).", "The learned potential PET-OMat, screening and relaxations of candidate slabs, 3 runs (at most 128 atoms): from 2.8 min (1 face) to 8.9 min (7 faces) on 16 vCPUs (AMD EPYC), summing to 16 min.", "r²SCAN relaxation in a fixed cell, 11 runs (cell with vacuum): from 11 s (40 atoms, 9 k-points, 5 steps) to 3.0 min (64 atoms, 6 k-points, 14 steps) on 16 vCPUs (Intel Xeon), summing to 9.4 min.", "r²SCAN single point, 13 runs: from 8 s (8 atoms, 96 k-points) to 66 s (40 atoms, 16 k-points, cell with vacuum) on 4 vCPUs (Intel Xeon), summing to 6.0 min.", "r²SCAN single point, 6 runs (cell with vacuum): from 14 s (48 atoms, 8 k-points) to 47 s (64 atoms, 8 k-points) on 16 vCPUs (Intel Xeon), summing to 2.7 min.", "r²SCAN single point with band energies, 5 runs (cell with vacuum): from 26 s (48 atoms, 12 k-points, bands at 16 k-points) to 2.9 min (64 atoms, 8 k-points, bands at 17 k-points) on 16 vCPUs (Intel Xeon), summing to 4.8 min.", "r²SCAN single point with band energies, 2 runs (8 atoms, bands at 1 k-point): 4 s (3×3×3 k-mesh) and 4 s (4×4×4 k-mesh) on 4 vCPUs (Intel Xeon).", "HSE06 single point, 5 runs: from 9 s (8 atoms, 3×3×3 k-mesh) to 68 s (24 atoms, 4 k-points, cell with vacuum) on 16 vCPUs (Intel Xeon), summing to 2.8 min.", "Together these used 9.9 vCPU-hours.", "These runs were for 6 cuts of its faces together."]}}